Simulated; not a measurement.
{"subject": "A step of wet etching: the Ge–O bond of Ge(OH)₃–OGeH₃, attacked in water by F⁻, with 3 further water molecules", "context": "The cluster is a free molecule that stands for one site of GeO₂, with no lattice to hold it. The etchant is met in ammonium fluoride and buffered HF. Clusters and etchants are crossed systematically, so this needn't be a workable etch, and one step's rate isn't a film's etch rate.", "cluster_smiles": "[OH][Ge:1]([OH])([OH])[O:2][GeH3]", "etchant_smiles": "[F-:3]", "numbered_atoms": "1 is the centre, 2 leaves it, and 3 or an atom like it attacks. Protons on N, O, S and halogens are free to move, so the names are of the starting forms.", "total_charge": -1, "method": {"search": "A learned potential (OrbMol-v2), with a correction for the solvent that we fitted to DFT, searched at random for the complexes, intermediates and saddles, with protons passing directly or by way of the other molecules. It kept only paths on which the named etchant breaks the named bond, though a water may bind the centre too, and which leave the cluster's other bonds whole. So an attack by another of the molecules, on another bond or on a capping group may be faster. Most of that search ran on a quicker network that we taught to copy the potential, which then refined the lowest. All structures are closed shells, so no path by way of radicals, or of the solid's own electrons and holes, was searched.", "structures_and_vibrations": "B3LYP-D4 in PySCF, in a C-PCM continuum of water with SMD's radii (but at least 2 Å for metals), then converged the lowest candidates, followed each saddle downhill to both its ends by relaxations in short steps, and gave the vibrations, by differences of its forces. Its basis is def2-SVP on H to F, and def2-TZVP on heavier atoms without the main groups' f functions, with diffuse functions on N, chalcogens and halogens. Every structure, vibration and energy here is from DFT or beyond. ", "energies": "Final energies are single points by PySCF, in the def2-TZVPD basis with density fitting, in SMD's continuum of water at 25 °C, with SMD18's radii for Br and I and at least 2 Å for each metal. Elements past Kr have def2's scalar-relativistic core potentials, and there is no other relativity, no spin–orbit coupling and no counterpoise correction. The second continuum is C-PCM, with 1.2 times the van der Waals radii (1.32 Å for H, and at least 2.4 Å for metals) and no surface tensions. The values in a vacuum are on the same structures. There most ions with two or more negative charges don't bind their last electrons, which only the basis holds in. CCSD(T) is a composite estimate of its basis limit in a vacuum, with ωB97M-V's solvation energy added: Hartree–Fock in quadruple zeta, MP2's correlation extrapolated from triple and quadruple zeta (both by PySCF), and Psi4's DLPNO-CCSD(T) less its local MP2 in triple zeta, with its normal cut-offs, but for a tight one on pairs and looser ones on triples. The bases are jun-cc-pV(n+d)Z for H, B to F and Al to Cl, cc-pwCVnZ for the d block, and aug-cc-pwCVnZ less its highest diffuse shell for the heavier p block, with core potentials from Cu on. The d block's outer cores and the heavier p block's d shells are correlated, and other cores are frozen. On 14 small reactions of ours, the local approximation was 0.014 eV (0.6% of their mean size) from canonical CCSD(T) on average, and at most 0.04 eV (3%), and bound every complex a little too weakly.", "charges_and_bond_orders": "Charges, Wiberg's bond orders (both in intrinsic atomic orbitals) and frontier levels are ωB97M-V's in SMD. Atoms are numbered by their lines in that point's own structure, and angles are in degrees.", "free_energies": "A free energy adds to each method's energy the zero-point and thermal terms of a rigid rotor and harmonic oscillator, with Grimme's free-rotor entropy for soft modes, at 1 mol/L. Each state is the lowest arrangement that was found for it, with no symmetry number or entropy of conformers, so values are for one bond. Changes of conformer and of hydrogen bonds, the moves of protons away from an intermediate's centre or within the reactants' and products' complexes, and a metal's uptake of water are all taken to be fast.", "barriers_and_rates": "The barrier is the largest rise in free energy along the path, from the separate reactants, their complex, or any intermediate that is reached before that rise's top. B3LYP-D4, with estimated thermal terms, judges which minima off the path are so reached. But where such a minimum seemed deep enough to raise the barrier, and its way in lay within about 30 kJ/mol of that top, ωB97M-V at 25 °C settles it for all methods. Every method's barrier is along the path that is lowest by ωB97M-V, which needn't be its own lowest. Rates are Eyring's, with no tunnelling or recrossing. The continuum is that of pure water at 25 °C at every temperature, which is a rough stand-in for a hot or concentrated bath, and its own entropy is counted in the energy. Bringing molecules together costs a gas's entropy here, so a barrier from the separate reactants probably grows too fast with temperature, by roughly 15 kJ/mol in 100 K, and these rates give no reliable activation energy."}, "known_errors": "These calculations missed their check against measurements, in every method. On 31 measured rates of molecules in water, ωB97M-V's barriers are 13 kJ/mol (17%) off on average, which is over a hundredfold in rate. It orders 49 of 53 clearly different pairs of molecules' rates rightly, but its differences are about as far off as the measured ones are large. Against 19 etch rates of Si, Ge and their compounds, each taken as one site's barrier, it's 27 kJ/mol (30%) off, and orders only 16 of 21 clear pairs rightly, so it doesn't predict selectivities. Its 22 activation energies are 30 kJ/mol (51%) too low on average. No molecule tested an oxidation, fluoride's attack on Si, or any bond of Si or Ge but Si–O, and nothing tested HfO₂, ZrO₂, a low-k film or any III–V compound but AlN. In our own tests, three new searches in place of the one, with an earlier and less thorough way of following them up, moved 102 barriers by 4 kJ/mol (6%) on average, 13 of them by over 10, and by at most 26. Converging and vibrating the structures again in a triple-zeta basis on every atom moved 21 smaller cases' barriers by 1.2 kJ/mol (1.4%) on average, and by at most 4. The forces leave out the grid's response. Adding it, on a finer grid, moved 34 structures' free energies by 0.3 kJ/mol on average (0.4% of a typical barrier), and by at most 3.", "separate_reactants": {"about": "The zero of every level is the cluster alone at 1 mol/L, and the etchant together with its waters at 1 mol/L, each in the continuum.", "cluster": {"centre": "Ge2", "centre's_charge": 1.78, "centre's_neighbours": [{"atoms": "Ge2–O5", "group": "O(Ge), which leaves", "length_ang": 1.753, "bond_order": 0.81, "charge": -0.94, "hydrogen_bonds_accepted": 0}, {"atoms": "Ge2–O1", "group": "OH", "length_ang": 1.778, "bond_order": 0.77, "charge": -0.87, "hydrogen_bonds_accepted": 0, "angle_from_the_leaving_atom": 114}, {"atoms": "Ge2–O3", "group": "OH", "length_ang": 1.778, "bond_order": 0.76, "charge": -0.87, "hydrogen_bonds_accepted": 0, "angle_from_the_leaving_atom": 114}, {"atoms": "Ge2–O4", "group": "OH", "length_ang": 1.779, "bond_order": 0.77, "charge": -0.87, "hydrogen_bonds_accepted": 0, "angle_from_the_leaving_atom": 103}], "highest_filled_eV": -10.883, "lowest_empty_eV": 0.507}, "etchant_with_its_waters": {"molecules": "F⁻ + 3 H₂O", "highest_filled_eV": -11.043, "imaginary_modes_counted_as_real_per_cm": ["44i"]}}, "mechanism": "associative: the centre takes a new group, and the bond breaks afterwards", "lowest_path_found": [{"point": "the reactants' complex", "molecules": "Ge₂H₆O₄ + F⁻ + 3 H₂O", "free_energy_at_25_C_kJ_per_mol": {"ωB97M-V": 21.4, "PBE0-D3(BJ)": 16.3, "r²SCAN-D4": 10.4, "LC-ωPBE-D3(BJ)": 26.3, "ωB97M-V in C-PCM": 15.9}, "energy_without_thermal_terms_by_ωB97M-V_kJ_per_mol": -64.0, "centre": "Ge2", "centre's_charge": 1.76, "centre's_neighbours": [{"atoms": "Ge2–O5", "group": "O(Ge), which leaves", "length_ang": 1.778, "bond_order": 0.74, "charge": -0.93, "hydrogen_bonds_accepted": 1}, {"atoms": "Ge2–O1", "group": "OH", "length_ang": 1.771, "bond_order": 0.79, "charge": -0.9, "hydrogen_bonds_accepted": 0, "angle_from_the_leaving_atom": 107}, {"atoms": "Ge2–O3", "group": "OH", "length_ang": 1.78, "bond_order": 0.77, "charge": -0.87, "hydrogen_bonds_accepted": 0, "angle_from_the_leaving_atom": 111}, {"atoms": "Ge2–O4", "group": "OH", "length_ang": 1.763, "bond_order": 0.81, "charge": -0.91, "hydrogen_bonds_accepted": 0, "angle_from_the_leaving_atom": 112}]}, {"point": "saddle 1", "what": "Between the two ends of its descents, Ge2–F7 forms.", "unstable_mode_per_cm": "109i", "that_mode_mostly_changes": ["Ge2–F7"], "free_energy_at_25_C_kJ_per_mol": {"ωB97M-V": 30.2, "PBE0-D3(BJ)": 36.6, "r²SCAN-D4": 24.6, "LC-ωPBE-D3(BJ)": 39.7, "ωB97M-V in C-PCM": 22.8}, "energy_without_thermal_terms_by_ωB97M-V_kJ_per_mol": -51.1, "centre": "Ge2", "centre's_charge": 1.74, "centre's_neighbours": [{"atoms": "Ge2–O5", "group": "O(Ge), which leaves", "length_ang": 1.777, "bond_order": 0.74, "charge": -0.93, "hydrogen_bonds_accepted": 1}, {"atoms": "Ge2–O1", "group": "OH", "length_ang": 1.773, "bond_order": 0.79, "charge": -0.88, "hydrogen_bonds_accepted": 0, "angle_from_the_leaving_atom": 117}, {"atoms": "Ge2–O3", "group": "OH", "length_ang": 1.787, "bond_order": 0.75, "charge": -0.88, "hydrogen_bonds_accepted": 0, "angle_from_the_leaving_atom": 116}, {"atoms": "Ge2–O4", "group": "OH", "length_ang": 1.802, "bond_order": 0.71, "charge": -0.9, "hydrogen_bonds_accepted": 0, "angle_from_the_leaving_atom": 103}, {"atoms": "Ge2–F7", "group": "F", "length_ang": 2.478, "bond_order": 0.14, "charge": -0.67, "hydrogen_bonds_accepted": 2, "angle_from_the_leaving_atom": 80}]}, {"point": "intermediate 1", "what": "an adduct", "molecules": "Ge₂H₆O₄F⁻ + 3 H₂O", "free_energy_at_25_C_kJ_per_mol": {"ωB97M-V": 13.8, "PBE0-D3(BJ)": 19.5, "r²SCAN-D4": 6.0, "LC-ωPBE-D3(BJ)": 24.2, "ωB97M-V in C-PCM": 0.5}, "energy_without_thermal_terms_by_ωB97M-V_kJ_per_mol": -72.2, "centre": "Ge2", "centre's_charge": 1.74, "centre's_neighbours": [{"atoms": "Ge2–O5", "group": "O(Ge), which leaves", "length_ang": 1.856, "bond_order": 0.6, "charge": -0.94, "hydrogen_bonds_accepted": 1}, {"atoms": "Ge2–O1", "group": "OH", "length_ang": 1.817, "bond_order": 0.68, "charge": -0.86, "hydrogen_bonds_accepted": 1, "angle_from_the_leaving_atom": 92}, {"atoms": "Ge2–O3", "group": "OH", "length_ang": 1.821, "bond_order": 0.68, "charge": -0.86, "hydrogen_bonds_accepted": 1, "angle_from_the_leaving_atom": 92}, {"atoms": "Ge2–O4", "group": "OH", "length_ang": 1.81, "bond_order": 0.71, "charge": -0.88, "hydrogen_bonds_accepted": 0, "angle_from_the_leaving_atom": 92}, {"atoms": "Ge2–F7", "group": "F", "length_ang": 1.89, "bond_order": 0.46, "charge": -0.66, "hydrogen_bonds_accepted": 0, "angle_from_the_leaving_atom": 178}]}, {"point": "saddle 2", "what": "Between the two ends of its descents, H12 moves from O3 to O10 and H22 moves from O10 to O5.", "unstable_mode_per_cm": "952i", "that_mode_mostly_changes": ["O10–H12", "O3–H12"], "free_energy_at_25_C_kJ_per_mol": {"ωB97M-V": 73.2, "PBE0-D3(BJ)": 69.9, "r²SCAN-D4": 54.1, "LC-ωPBE-D3(BJ)": 78.9, "ωB97M-V in C-PCM": 62.2}, "energy_without_thermal_terms_by_ωB97M-V_kJ_per_mol": 3.3, "centre": "Ge2", "centre's_charge": 1.74, "centre's_neighbours": [{"atoms": "Ge2–O5", "group": "OH(Ge), which leaves", "length_ang": 2.041, "bond_order": 0.38, "charge": -0.82, "hydrogen_bonds_accepted": 0}, {"atoms": "Ge2–O1", "group": "OH", "length_ang": 1.804, "bond_order": 0.72, "charge": -0.88, "hydrogen_bonds_accepted": 0, "angle_from_the_leaving_atom": 86}, {"atoms": "Ge2–O3", "group": "OH", "length_ang": 1.759, "bond_order": 0.85, "charge": -0.94, "hydrogen_bonds_accepted": 1, "angle_from_the_leaving_atom": 90}, {"atoms": "Ge2–O4", "group": "OH", "length_ang": 1.812, "bond_order": 0.69, "charge": -0.86, "hydrogen_bonds_accepted": 1, "angle_from_the_leaving_atom": 88}, {"atoms": "Ge2–F7", "group": "F", "length_ang": 1.85, "bond_order": 0.5, "charge": -0.65, "hydrogen_bonds_accepted": 0, "angle_from_the_leaving_atom": 175}], "other_changing_bonds": [{"atoms": "O3–H12", "length_ang": 1.192, "bond_order": 0.45}, {"atoms": "O5–H22", "length_ang": 1.052, "bond_order": 0.61}, {"atoms": "O10–H12", "length_ang": 1.238, "bond_order": 0.41}, {"atoms": "O10–H22", "length_ang": 1.474, "bond_order": 0.23}]}, {"point": "intermediate 2", "what": "an adduct", "molecules": "Ge₂H₆O₄F⁻ + 3 H₂O", "free_energy_at_25_C_kJ_per_mol": {"ωB97M-V": 67.8, "PBE0-D3(BJ)": 70.5, "r²SCAN-D4": 56.5, "LC-ωPBE-D3(BJ)": 78.7, "ωB97M-V in C-PCM": 58.9}, "energy_without_thermal_terms_by_ωB97M-V_kJ_per_mol": -13.0, "centre": "Ge2", "centre's_charge": 1.71, "centre's_neighbours": [{"atoms": "Ge2–O5", "group": "OH(Ge), which leaves", "length_ang": 2.147, "bond_order": 0.3, "charge": -0.8, "hydrogen_bonds_accepted": 0}, {"atoms": "Ge2–O1", "group": "O", "length_ang": 1.725, "bond_order": 0.97, "charge": -1.03, "hydrogen_bonds_accepted": 2, "angle_from_the_leaving_atom": 92}, {"atoms": "Ge2–O3", "group": "OH", "length_ang": 1.81, "bond_order": 0.7, "charge": -0.89, "hydrogen_bonds_accepted": 0, "angle_from_the_leaving_atom": 82}, {"atoms": "Ge2–O4", "group": "OH", "length_ang": 1.809, "bond_order": 0.7, "charge": -0.9, "hydrogen_bonds_accepted": 0, "angle_from_the_leaving_atom": 85}, {"atoms": "Ge2–F7", "group": "F", "length_ang": 1.857, "bond_order": 0.49, "charge": -0.66, "hydrogen_bonds_accepted": 0, "angle_from_the_leaving_atom": 169}]}, {"point": "saddle 3", "what": "Between the two ends of its descents, Ge2–O5 breaks.", "unstable_mode_per_cm": "38i", "that_mode_mostly_changes": ["Ge2–O5"], "free_energy_at_25_C_kJ_per_mol": {"ωB97M-V": 69.2, "PBE0-D3(BJ)": 71.5, "r²SCAN-D4": 59.9, "LC-ωPBE-D3(BJ)": 80.0, "ωB97M-V in C-PCM": 59.4}, "energy_without_thermal_terms_by_ωB97M-V_kJ_per_mol": -10.6, "centre": "Ge2", "centre's_charge": 1.74, "centre's_neighbours": [{"atoms": "Ge2–O5", "group": "OH(Ge), which leaves", "length_ang": 2.589, "bond_order": 0.12, "charge": -0.85, "hydrogen_bonds_accepted": 0}, {"atoms": "Ge2–O1", "group": "OH", "length_ang": 1.805, "bond_order": 0.69, "charge": -0.85, "hydrogen_bonds_accepted": 1, "angle_from_the_leaving_atom": 79}, {"atoms": "Ge2–O3", "group": "O", "length_ang": 1.711, "bond_order": 1.03, "charge": -1.02, "hydrogen_bonds_accepted": 2, "angle_from_the_leaving_atom": 86}, {"atoms": "Ge2–O4", "group": "OH", "length_ang": 1.791, "bond_order": 0.74, "charge": -0.89, "hydrogen_bonds_accepted": 0, "angle_from_the_leaving_atom": 75}, {"atoms": "Ge2–F7", "group": "F", "length_ang": 1.809, "bond_order": 0.55, "charge": -0.62, "hydrogen_bonds_accepted": 0, "angle_from_the_leaving_atom": 167}]}, {"point": "the products' complex", "molecules": "GeH₄O₄F⁻ + GeH₄O + 2 H₂O", "free_energy_at_25_C_kJ_per_mol": {"ωB97M-V": 23.9, "PBE0-D3(BJ)": 27.6, "r²SCAN-D4": 15.2, "LC-ωPBE-D3(BJ)": 34.6, "ωB97M-V in C-PCM": 15.6}, "energy_without_thermal_terms_by_ωB97M-V_kJ_per_mol": -63.3, "centre": "Ge2", "centre's_charge": 1.74, "centre's_neighbours": [{"atoms": "Ge2–O5", "group": "OH(Ge), which leaves", "length_ang": 3.936, "bond_order": 0, "charge": -0.87, "hydrogen_bonds_accepted": 1}, {"atoms": "Ge2–O1", "group": "OH", "length_ang": 1.797, "bond_order": 0.74, "charge": -0.91, "hydrogen_bonds_accepted": 0}, {"atoms": "Ge2–O3", "group": "OH", "length_ang": 1.873, "bond_order": 0.59, "charge": -0.88, "hydrogen_bonds_accepted": 1}, {"atoms": "Ge2–O4", "group": "OH", "length_ang": 1.825, "bond_order": 0.67, "charge": -0.86, "hydrogen_bonds_accepted": 1}, {"atoms": "Ge2–F7", "group": "F", "length_ang": 1.901, "bond_order": 0.45, "charge": -0.67, "hydrogen_bonds_accepted": 0}, {"atoms": "Ge2–O9", "group": "OH", "length_ang": 1.816, "bond_order": 0.71, "charge": -0.9, "hydrogen_bonds_accepted": 0}]}], "barrier": {"at_25_C_kJ_per_mol": {"ωB97M-V": 73.2, "PBE0-D3(BJ)": 71.5, "r²SCAN-D4": 59.9, "LC-ωPBE-D3(BJ)": 80.0, "ωB97M-V in C-PCM": 62.2}, "range_over_the_methods_kJ_per_mol": 20.1, "that_range_as_percent_of_ωB97M-V's_barrier": 27, "by_ωB97M-V_it_runs": "from the separate reactants to saddle 2", "its_parts_by_ωB97M-V_kJ_per_mol": {"energy_in_a_vacuum": -60.8, "the_continuum": 64.2, "zero_point_energy": 3.2, "thermal_enthalpy": -7.6, "minus_T_times_entropy": 74.3}, "the_same_rise_by_the_structures'_B3LYP-D4_kJ_per_mol": 71.0}, "rates": [{"celsius": 25, "barrier_by_ωB97M-V_kJ_per_mol": 73.2, "log10_of_the_rate_per_second_with_1_mol_per_L_of_etchant": {"ωB97M-V": 0.0, "PBE0-D3(BJ)": 0.3, "r²SCAN-D4": 2.3, "LC-ωPBE-D3(BJ)": -1.2, "ωB97M-V in C-PCM": 1.9}, "log10_of_the_dilute_rate_constant_from_the_separate_reactants_by_ωB97M-V_L_per_mol_s": 0.0}, {"celsius": 80, "barrier_by_ωB97M-V_kJ_per_mol": 86.2, "log10_of_the_rate_per_second_with_1_mol_per_L_of_etchant": {"ωB97M-V": 0.1, "PBE0-D3(BJ)": 0.4, "r²SCAN-D4": 2.2, "LC-ωPBE-D3(BJ)": -0.8, "ωB97M-V in C-PCM": 1.7}}], "another_path": {"mechanism": "associative: the centre takes a new group, and the bond breaks afterwards", "points": ["the reactants' complex", "saddle 1", "intermediate 1", {"point": "saddle 4", "what": "Between the two ends of its descents, Ge2–O5 breaks, H12 moves from O3 to O10 and H22 moves from O10 to O5.", "unstable_mode_per_cm": "927i", "that_mode_mostly_changes": ["O10–H12", "O3–H12"], "free_energy_at_25_C_kJ_per_mol": {"ωB97M-V": 76.1, "PBE0-D3(BJ)": 71.7, "r²SCAN-D4": 56.9, "LC-ωPBE-D3(BJ)": 81.5, "ωB97M-V in C-PCM": 71.5}, "energy_without_thermal_terms_by_ωB97M-V_kJ_per_mol": 6.7, "centre": "Ge2", "centre's_charge": 1.74, "centre's_neighbours": [{"atoms": "Ge2–O5", "group": "OH(Ge), which leaves", "length_ang": 2.08, "bond_order": 0.36, "charge": -0.82, "hydrogen_bonds_accepted": 0}, {"atoms": "Ge2–O1", "group": "OH", "length_ang": 1.81, "bond_order": 0.69, "charge": -0.85, "hydrogen_bonds_accepted": 1, "angle_from_the_leaving_atom": 88}, {"atoms": "Ge2–O3", "group": "OH", "length_ang": 1.759, "bond_order": 0.85, "charge": -0.94, "hydrogen_bonds_accepted": 1, "angle_from_the_leaving_atom": 89}, {"atoms": "Ge2–O4", "group": "OH", "length_ang": 1.801, "bond_order": 0.73, "charge": -0.88, "hydrogen_bonds_accepted": 0, "angle_from_the_leaving_atom": 89}, {"atoms": "Ge2–F7", "group": "F", "length_ang": 1.837, "bond_order": 0.51, "charge": -0.65, "hydrogen_bonds_accepted": 0, "angle_from_the_leaving_atom": 176}], "other_changing_bonds": [{"atoms": "O3–H12", "length_ang": 1.186, "bond_order": 0.45}, {"atoms": "O5–H22", "length_ang": 1.05, "bond_order": 0.61}, {"atoms": "O10–H12", "length_ang": 1.243, "bond_order": 0.4}, {"atoms": "O10–H22", "length_ang": 1.475, "bond_order": 0.23}]}, "the products' complex"], "barrier_at_25_C_kJ_per_mol": {"ωB97M-V": 76.1, "PBE0-D3(BJ)": 71.7, "r²SCAN-D4": 56.9, "LC-ωPBE-D3(BJ)": 81.5, "ωB97M-V in C-PCM": 71.5}}, "net_reaction": {"about": "That bond's reaction with the neutral reagent, between separate molecules in the continuum with no explicit water, each at 1 mol/L but for water, which is pure. Against eight measured equilibria, ωB97M-V's net reactions are 28 kJ/mol (109%) too favourable for the four in which HF replaces a borate's OH, and 6 (47%) off on average for the rest. Against the NBS tables (Wagman et al., J. Phys. Chem. Ref. Data 11, Suppl. 2, 1982), ωB97M-V in SMD hydrates a lone HF 14 kJ/mol (43%) too weakly, and a water 4 kJ/mol (16%) too strongly, which by itself makes the side with HF too high.", "smiles": "F + [OH][Ge]([OH])([OH])[O][GeH3] >> [OH][GeH3] + [OH][Ge]([OH])([OH])[F]", "free_energy_at_25_C_kJ_per_mol": {"ωB97M-V": -23.3, "PBE0-D3(BJ)": -22.5, "r²SCAN-D4": -26.0, "LC-ωPBE-D3(BJ)": -22.1, "CCSD(T)": -18.2, "ωB97M-V in C-PCM": -18.5}, "energy_without_thermal_terms_by_ωB97M-V_kJ_per_mol": -16.6}, "other_saddles_or_held_points": {"about": "These are the structures' own B3LYP-D4 energies, with no thermal terms, above the reactants' complex. None is on the paths above.", "list": [{"between": ["intermediate 1", "an adduct"], "is_a_saddle": true, "energy_kJ_per_mol": 68.2, "changing_bonds_ang": ["O–H 1.08", "O–H 1.29", "O–H 1.14", "O–H 1.40"]}, {"between": ["intermediate 2", "an adduct"], "is_a_saddle": true, "energy_kJ_per_mol": 69.4, "changing_bonds_ang": ["O–H 1.18", "O–H 1.25"]}]}, "starts_in_the_search": 8740, "series": ["Ge–OGeH₃, with OH or Cl on the centre, in which what changes is the number of Cl groups on the centre", "Ge(OH)–OGeH₃, with OH or OGeH₃ on the centre, in which what changes is the number of OGeH₃ groups on the centre", "Ge–OGeH₃, with GeH₃ or OH on the centre, in which what changes is the number of OH groups on the centre", "Ge(OH)₃ bound to a bridge or a halogen, in which what changes is the group that leaves", "Ge(OH)₃–OGeH₃ with each etchant"], "structures_ang": {"the separate cluster": ["O 0.751 0.957 1.778", "Ge 0.518 -0.441 0.703", "O 2.046 -0.387 -0.206", "O 0.277 -1.965 1.586", "O -0.917 -0.340 -0.299", "Ge -1.359 0.875 -1.596", "H -0.001 1.093 2.377", "H 2.109 -1.090 -0.872", "H 0.998 -2.139 2.215", "H -2.833 0.562 -1.876", "H -1.140 2.277 -1.008", "H -0.447 0.598 -2.801"], "the reactants' complex": ["O 1.649 2.001 0.443", "Ge 0.366 1.598 -0.709", "O -0.054 3.056 -1.639", "O 0.853 0.449 -1.955", "O -1.029 1.022 0.231", "Ge -2.625 0.374 -0.396", "F 1.955 -1.599 -0.919", "O 2.450 -0.410 1.376", "O -0.137 -2.748 0.104", "O -0.219 -0.878 2.166", "H 2.021 1.163 0.841", "H -0.484 3.734 -1.093", "H 1.295 -0.373 -1.563", "H -3.282 1.497 -1.212", "H -2.319 -0.864 -1.253", "H -3.394 0.034 0.886", "H 1.597 -0.598 1.829", "H 2.351 -0.889 0.509", "H -0.885 -2.495 -0.459", "H 0.662 -2.336 -0.333", "H -0.519 -0.117 1.625", "H -0.251 -1.623 1.520"], "saddle 1": ["O -1.524 1.707 -1.293", "Ge -0.700 1.473 0.260", "O 0.966 2.092 0.441", "O -1.621 2.716 1.184", "O -1.057 -0.033 1.132", "Ge -1.435 -1.668 0.402", "F 0.738 -0.091 -1.014", "O 2.594 -1.199 0.437", "O -0.408 0.086 -3.282", "O 1.187 -0.598 2.800", "H -1.168 1.166 -2.035", "H 1.538 1.481 -0.056", "H -1.365 2.736 2.119", "H -0.160 -2.518 0.448", "H -1.972 -1.460 -1.019", "H -2.514 -2.221 1.348", "H 1.884 -0.830 -0.157", "H 2.591 -2.153 0.270", "H 0.169 -0.081 -2.484", "H 0.142 0.595 -3.896", "H 1.763 -0.850 2.044", "H 0.351 -0.349 2.354"], "intermediate 1": ["O -1.017 -1.395 -1.014", "Ge -0.212 0.204 -1.328", "O -0.654 1.638 -0.295", "O 0.862 0.439 -2.765", "O 1.222 -0.231 -0.233", "Ge 2.866 0.517 -0.291", "F -1.700 0.614 -2.418", "O -3.128 -0.978 0.818", "O -1.383 0.747 2.249", "O 0.620 -1.201 2.194", "H -0.417 -1.944 -0.484", "H -1.427 2.078 -0.682", "H 0.330 0.719 -3.526", "H 3.464 0.263 1.104", "H 2.726 2.022 -0.580", "H 3.690 -0.187 -1.385", "H -2.635 -0.365 1.407", "H -2.467 -1.182 0.122", "H -1.125 1.158 1.392", "H -0.701 0.048 2.371", "H 0.230 -2.078 2.066", "H 0.857 -0.887 1.277"], "saddle 2": ["O -2.012 -0.525 1.502", "Ge -0.351 -0.171 0.894", "O 0.627 -1.394 0.092", "O 0.198 1.554 0.969", "O -1.252 0.272 -0.883", "Ge -2.967 0.870 -1.187", "F 0.390 -0.453 2.566", "O 3.022 1.587 1.059", "O 3.257 -1.140 0.430", "O -0.031 -1.427 -2.238", "H -1.974 -0.714 2.452", "H 0.383 -1.470 -1.073", "H -0.083 2.015 0.163", "H -3.917 -0.321 -1.006", "H -2.940 1.388 -2.631", "H -3.173 1.977 -0.151", "H 2.043 1.654 1.047", "H 3.185 0.638 0.859", "H 2.269 -1.272 0.324", "H 3.501 -1.677 1.198", "H 0.665 -1.023 -2.777", "H -0.839 -0.368 -1.608"], "intermediate 2": ["O -0.684 0.295 -1.630", "Ge -1.170 1.165 -0.221", "O -0.182 2.531 0.439", "O -2.484 0.546 0.857", "O 0.132 -0.002 1.024", "Ge 0.989 0.547 2.558", "F -2.379 2.343 -0.996", "O 1.881 0.005 -2.028", "O -1.083 -2.289 -1.596", "O 1.331 -2.036 -0.252", "H -1.846 -2.476 -1.030", "H 0.499 -2.338 -0.688", "H -2.106 -0.111 1.461", "H 2.180 1.422 2.148", "H 1.429 -0.753 3.247", "H -0.084 1.307 3.340", "H 1.995 -0.215 -2.965", "H 0.583 -0.775 0.573", "H -1.001 -1.277 -1.603", "H -0.604 3.370 0.193", "H 0.887 0.168 -1.908", "H 1.719 -1.427 -0.924"], "saddle 3": ["O -0.223 1.036 1.455", "Ge -0.597 -0.730 1.475", "O 0.445 -1.766 0.598", "O -2.352 -1.069 1.595", "O -1.570 -0.038 -0.823", "Ge -1.968 1.697 -1.224", "F -0.253 -1.043 3.223", "O 2.070 1.478 -0.147", "O 3.003 -1.084 0.555", "O 0.467 -1.440 -2.005", "H -0.037 1.355 2.353", "H 0.523 -1.602 -1.010", "H -2.729 -0.900 0.714", "H -0.661 2.496 -1.334", "H -2.850 2.150 -0.056", "H -2.736 1.690 -2.558", "H 1.240 1.413 0.371", "H 2.509 0.617 0.033", "H 2.043 -1.380 0.602", "H 3.389 -1.596 -0.170", "H 1.204 -0.844 -2.202", "H -0.918 -0.441 -1.445"], "the products' complex": ["O -0.415 -1.669 -0.470", "Ge 0.388 -1.397 1.115", "O -0.053 0.409 1.337", "O 2.144 -0.903 1.129", "O -1.370 0.561 -1.811", "Ge -2.983 1.127 -1.180", "F 0.992 -3.198 1.041", "O 0.650 2.038 -0.702", "O -0.513 -1.839 2.628", "O 3.004 0.559 -1.039", "H -0.769 -0.840 -0.875", "H -1.012 0.518 1.423", "H 2.686 -1.708 1.119", "H -2.963 1.040 0.358", "H -3.985 0.145 -1.798", "H -3.208 2.573 -1.656", "H -0.640 1.169 -1.529", "H 0.410 1.513 0.107", "H 3.813 1.020 -0.771", "H 1.515 1.648 -0.957", "H -0.429 -2.794 2.776", "H 2.738 0.029 -0.247"], "saddle 4": ["O 0.066 1.433 1.129", "Ge -0.341 -0.329 1.040", "O 0.693 -1.450 0.163", "O -1.900 -0.859 1.769", "O -1.350 0.063 -0.736", "Ge -2.791 1.083 -1.255", "F 0.487 -0.575 2.661", "O 2.888 1.676 1.185", "O 3.308 -0.994 0.419", "O -0.030 -1.513 -2.147", "H -0.227 1.892 0.327", "H 0.420 -1.531 -0.989", "H -2.593 -0.926 1.094", "H -3.995 0.546 -0.470", "H -2.900 0.860 -2.767", "H -2.434 2.525 -0.872", "H 1.907 1.666 1.196", "H 3.118 0.753 0.936", "H 2.332 -1.203 0.344", "H 3.627 -1.543 1.150", "H 0.615 -1.048 -2.700", "H -0.898 -0.526 -1.479"]}, "run_times": ["search by a learned potential (OrbMol-v2) plus a model of solvation, 3 runs (10 to 22 atoms): 112 to 945 s each on 16 vCPUs (AMD EPYC, Intel Xeon).", "convergence of saddles, with the descents to their ends, by B3LYP-D4 in C-PCM water, in PySCF, 6 runs (22 atoms): 443 to 814 s each on 8 vCPUs (AMD EPYC, Intel Xeon).", "relaxation of the lowest candidates by B3LYP-D4 in C-PCM water, in PySCF, 4 runs (22 atoms): 342 to 615 s each on 8 vCPUs (AMD EPYC, Intel Xeon).", "vibrations by B3LYP-D4 in C-PCM water, in PySCF, 9 runs (12 to 22 atoms): 163 to 842 s each on 16 vCPUs (AMD EPYC, Intel Xeon).", "def2-TZVPD single points in PySCF, in four functionals in SMD water, and in ωB97M-V also in C-PCM and a vacuum, 15 runs (2 to 22 atoms): 11 to 828 s each on 4 vCPUs (AMD EPYC, Intel Xeon).", "relaxation of the lowest candidates by B3LYP-D4 in C-PCM water, in PySCF, 5 runs (2 to 12 atoms): 12 to 258 s each on 4 vCPUs (AMD EPYC, Intel Xeon).", "vibrations by B3LYP-D4 in C-PCM water, in PySCF, 4 runs (2 to 10 atoms): 7 to 103 s each on 4 vCPUs (AMD EPYC, Intel Xeon).", "search by a learned potential (OrbMol-v2) plus a model of solvation, 3 runs (2 to 8 atoms): 11 to 182 s each on 4 vCPUs (AMD EPYC)."]}